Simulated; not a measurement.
{"step": "CH3CH(CH3)NCHCHNC(CH3)CH3* → CH3CH(CH3)NCHCHNC(CH2)CH3* + H*", "face": "NiAl(110)", "about": "Part of a network of reactions for the thermal atomic layer deposition of NiAl on itself. The slab was cut from the crystal at rev-vdW-DF2's lattice (a = 2.881 Å), and is 6.2 Å thick, with its lowest 50% of atoms held and Al and Ni outermost. In rev-vdW-DF2 it had the lowest surface energy of 8 endings of 5 low-index faces that aren't polar, each in its smallest cell, at chemical potentials midway between those of the film's equilibria with its two neighbouring solids. In rev-vdW-DF2's tests of this slab with Cl, CO and an adatom, a finer k-mesh than the energies' moved an energy of adsorption by up to 0.02 eV (1.2%), a wider cell (where the site was the same) by 0.01 eV (1.1%), and more held layers by 0.04 eV (2.9%), where the percentages are of those energies' mean size.", "method": "Plane-wave PAW DFT in our DFT code. rev-vdW-DF2 made the structures and vibrations, from starts that learned potentials proposed, and r²SCAN+rVV10, optB88-vdW and RPBE are single points on those structures. optB88-vdW is close kin to rev-vdW-DF2, so their agreement shows little, and RPBE has no dispersion, so it binds large fragments too weakly. A star marks what is adsorbed. Each fragment is alone in its cell on a clean face, where a film that grows is crowded and rough. Energies are electronic, with no zero-point energy unless they say so. The slab is Al56Ni56, with its lowest 56 atoms held, in a cell of 1.64 nm² by 25 Å, with a dipole correction. Its k-mesh is 2×2 shifted for structures and 3×3 for energies, which are extrapolated from a Gaussian smearing of 0.2 eV. Each energy had a search for lower electronic states. rev-vdW-DF2's also tested for a magnet, and the other methods have spin only where it found one. Wavenumbers are with the slab held still, so by the reduced mass the stretch of a bond to one of its atoms is too low, by up to about half where that atom is much the lighter. Reactants and products are each at their lowest found, and apart, from runs that aren't among those timed here. Atoms count as bonded within 1.22 times the sum of their covalent radii plus 0.1 Å, and hollows of different stacking aren't told apart.", "search": "The learned potential PET-MAD began 18 scans and 40 guesses with the bonds half made, and refined the lowest, which it also tried at 24 other places. Another learned potential climbed from 32 copies of the lowest tops. DFT tried 3 of the lowest paths, and a lower one may exist. Moves between sites and conformers are taken to be faster than the step. One calculator jumped between all these structures, which is the likely cause of any warning on its trajectory's energy.", "known_errors": ["Against 15 barriers of small molecules on Ru, Rh, Ir and NiAl, derived from measurements (three are those of functionals that match molecular beams, one of them RPBE), the mean absolute error was 0.41 eV (46% of the mean size) in rev-vdW-DF2, 0.50 (55%) in r²SCAN+rVV10, 0.35 (39%) in optB88-vdW and 0.16 (18%) in RPBE. On average rev-vdW-DF2 put the 7 from the gas 0.56 eV (77%) too low, the 5 splittings on the surface 0.29 eV (31%) too low and the 3 recombinations 0.28 eV (22%) too high. In rev-vdW-DF2, 29 differences between them of over 0.2 eV (0.87 on average) were 58% off, and 86% had the right sign. So rev-vdW-DF2 missed our pass mark (0.2 eV and 25%, with differences under 50% off and 85% right in sign). RPBE met it. Trends between faces are barely tested. No measured case had a halogen, a precursor or a large ligand, or was on Mo or a silicide.", "A random 162 steps were searched again on PET-MAD alone, about three times as hard and from another seed. In rev-vdW-DF2 its top was over 0.1 eV lower (about 14% of a typical barrier) in 24, and that much higher in 11. Only 10 of the lower ones were converged saddles that lead to the products, and those were at most 0.5 eV lower.", "As a test of the program alone, VASP made r²SCAN+rVV10 single points on the same structures for 1099 steps of smaller fragments without spin. Its barriers differed from our DFT code's by a mean 0.004 eV (0.6% of their mean size), and by at most 0.03."], "outcome": "The top is a saddle that was converged on DFT's forces, with a negative curvature along its mode. DFT relaxations from its two sides gave the structures before and after it. Those could stop at 0.05 eV/Å, so either may be a shelf and no true minimum.", "top_above_the_reactants_eV": {"rev-vdW-DF2": 0.87, "r²SCAN+rVV10": 0.91, "optB88-vdW": 0.89, "RPBE": 1.06, "range": "0.19 eV, 20% of their mean size (0.04 eV without RPBE)"}, "reaction_energy_eV": {"rev-vdW-DF2": 0.19, "r²SCAN+rVV10": -0.01, "optB88-vdW": 0.34, "RPBE": 0.61, "range": "0.62 eV, 216% of their mean size (0.35 eV without RPBE)", "signs": "too near zero to tell"}, "rates": {"about": "By transition-state theory, at kT/h over the highest in free energy of the top and the two sides, with no tunnelling, diffusion or count of equivalent paths. Where two fragments meet, a constant is per site, and is to be multiplied by both coverages. The adsorbate's atoms vibrate harmonically on a rigid slab, with imaginary modes and those under 50 cm⁻¹ raised to that, which understates the entropy of what is loosely bound.", "°C": [200, 300, 400], "forward": {"rev-vdW-DF2_zero_point_change_to_the_top_eV": -0.18, "rev-vdW-DF2_prefactor_over_the_top_at_300_°C_per_s": "3.0e+12", "log10_rate_constant_per_s": {"rev-vdW-DF2": [5.1, 6.4, 7.4], "r²SCAN+rVV10": [4.7, 6.1, 7.1], "optB88-vdW": [4.9, 6.3, 7.2], "RPBE": [3.1, 4.8, 6.0], "range": [2.0, 1.6, 1.4], "range_without_RPBE": [0.4, 0.3, 0.3]}}, "backward": {"rev-vdW-DF2_zero_point_change_to_the_top_eV": -0.01, "rev-vdW-DF2_prefactor_over_the_top_at_300_°C_per_s": "3.1e+13", "log10_rate_constant_per_s": {"rev-vdW-DF2": [6.3, 7.6, 8.5], "r²SCAN+rVV10": [3.7, 5.5, 6.7], "optB88-vdW": [7.7, 8.7, 9.5], "RPBE": [8.8, 9.7, 10.3], "range": [5.1, 4.2, 3.6], "range_without_RPBE": [4.0, 3.2, 2.8]}}}, "in_rev-vdW-DF2": {"apart": {"CH3CH(CH3)NCHCHNC(CH3)CH3*": "N to 1 Al; C to 1 Ni; C to 1 Al and 1 Ni; N to 1 Al and 1 Ni", "CH3CH(CH3)NCHCHNC(CH2)CH3*": "C to 1 Al and 2 Ni; C to 1 Ni (×3); N to 1 Al; N to 1 Al and 1 Ni", "H*": "H to 1 Al and 2 Ni"}, "along_the_path": {"before": {"eV_against_the_top_on_the_structures_mesh": -0.87, "parting_C6–H9_Å": 1.1, "bonded": "N to 1 Al; C to 1 Ni (×2); N to 1 Al and 1 Ni"}, "top": {"eV_against_the_top_on_the_structures_mesh": 0.0, "parting_C6–H9_Å": 1.72, "bonded": "H to 1 Ni; N to 1 Al; C to 1 Ni (×2); N to 1 Al and 1 Ni"}, "after": {"eV_against_the_top_on_the_structures_mesh": -0.22, "parting_C6–H9_Å": 2.63, "bonded": "H to 1 Al and 1 Ni; N to 1 Al; C to 1 Ni (×2); N to 1 Al and 1 Ni"}}, "at_the_top": {"bonds_to_the_slab_Å": {"H9–Ni(s)": [1.62], "N10–Al(s)": [1.95], "C11–Ni(s)": [2.06], "C13–Ni(s)": [2.06], "N15–Al(s)": [1.92], "N15–Ni(s)": [2.1]}, "own_bonds_Å": {"C1–C5": 1.5, "C5–C6": 1.39, "C5–N10": 1.37, "N10–C11": 1.41, "C11–C13": 1.43, "C13–N15": 1.43, "N15–C16": 1.5, "C16–C18": 1.52, "C16–C22": 1.53}, "bader_charge_e": -1.47, "bader_charges_e": {"C1": 0.01, "C5": 0.43, "C6": -0.08, "N10": -1.35, "C11": 0.25, "C13": 0.2, "N15": -1.29, "C16": 0.31, "C18": 0.01, "C22": 0.02}, "work_function_eV": {"clean": 4.87, "with_it": 4.08}, "d_band_centre_of_the_bonded_atoms_when_clean_eV": -1.54, "largest_move_of_a_slab_atom_Å": 0.35, "wavenumbers_cm-1": "684i 44 70 86 95 99 132 174 192 209 216 230 251 257 286 317 377 403 447 459 483 511 540 584 615 691 772 788 817 853 886 895 903 920 935 937 981 1003 1022 1055 1089 1109 1131 1155 1231 1288 1309 1323 1341 1344 1348 1363 1369 1391 1423 1424 1432 1433 1442 1449 1508 2848 2906 2931 2936 2940 2965 2998 3003 3009 3010 3013 3041 3059 3150", "structure_Å": "C1 0.00 0.00 3.66; H2 0.04 -0.90 3.02; H3 0.88 -0.03 4.32; H4 -0.89 -0.06 4.29; C5 -0.03 1.25 2.83; C6 -1.10 2.13 2.89; H7 -1.92 1.94 3.58; H8 -0.97 3.16 2.55; H9 -1.78 1.84 1.34; N10 0.92 1.47 1.87; C11 2.13 0.74 1.88; H12 2.14 -0.22 2.41; C13 3.42 1.32 1.71; H14 4.23 0.77 2.22; N15 3.70 2.70 1.44; C16 4.05 3.49 2.67; H17 4.24 4.52 2.29; C18 5.31 3.00 3.37; H19 5.18 2.00 3.80; H20 5.57 3.68 4.19; H21 6.16 2.98 2.66; C22 2.86 3.57 3.63; H23 3.09 4.25 4.46; H24 2.62 2.58 4.05; H25 1.96 3.95 3.11; Ni(s) -2.04 2.46 -0.14; Al(s) 0.35 1.75 0.04; Ni(s) 2.76 0.52 -0.07; Al(s) 2.68 3.50 0.02; Ni(s) 5.11 2.56 -0.12"}}, "notes": ["Whatever has over nine atoms other than H is in a wider cell than the rest. Each energy is taken against its own cell's clean slab."], "run_times": ["a search for a fragment's poses with the learned potential PET-MAD (137 atoms): 1,562 s on 16 vCPUs (AMD EPYC).", "a search for a step's saddles with the learned potential PET-MAD (137 atoms): 1,254 s on 16 vCPUs (Intel Xeon).", "rev-vdW-DF2 search for a saddle and its ends in our DFT code, with the learned potential PET-MAD choosing the steps (137 atoms): 1,762 s on 16 vCPUs (AMD EPYC).", "rev-vdW-DF2 relaxation of a slab in our DFT code (112 atoms): 39 s on 16 vCPUs (AMD EPYC).", "rev-vdW-DF2 single point on a slab in our DFT code, with a search for lower electronic states, 3 runs (112 to 137 atoms): 30 to 596 s each on 16 vCPUs (AMD EPYC).", "r²SCAN+rVV10 single point on a slab in our DFT code, with a search for lower electronic states, 2 runs (112 to 137 atoms): 181 to 424 s each on 16 vCPUs (AMD EPYC).", "optB88-vdW single point on a slab in our DFT code, with a search for lower electronic states, 2 runs (112 to 137 atoms): 49 to 135 s each on 16 vCPUs (AMD EPYC).", "RPBE single point on a slab in our DFT code, with a search for lower electronic states, 2 runs (112 to 137 atoms): 39 to 62 s each on 16 vCPUs (AMD EPYC).", "searches for saddles and their ends with a learned potential, and not DFT (137 atoms): 16 s on one shared H100.", "rev-vdW-DF2 force constants of an adsorbate by finite differences in our DFT code, 5 runs (137 atoms): 1,115 to 1,736 s each on 16 vCPUs (AMD EPYC)."]}